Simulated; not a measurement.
{"formula": "InAlF4", "space_group": "C2/c", "property": "infrared spectrum", "method": {"name": "r²SCAN, from the harmonic vibrations at Γ and the Born charges", "program": "dft", "known_error": "In our tests of r²SCAN on 200 measured infrared and Raman lines of 41 crystals, half of the frequencies were within 1.6% and nine in ten within 7%, soft ones worst, but no intensity was compared with a measurement."}, "notes": ["By symmetry, the optical modes are 7Ag + 8Bg, seen in Raman spectra alone; and 9Au + 9Bu, seen in infrared spectra alone.", "Only a few kinds of bond are examined in naming a mode's motion, so it may also stretch others.", "The lines are at their harmonic, transverse frequencies, and a negative one is imaginary. Stability away from Γ wasn't calculated. Intensities are areas, averaged over directions and for a mole of the formula as it's written. A relative one has the largest as 100, and is null where symmetry forbids the line. Brackets give the direction of the field that is absorbed. Only the main shares of the kinetic energy are given.", "The remaining notes are on the crystal's structure and ground state.", "The gap of a halide in r²SCAN is typically 25 to 35% too narrow, by our tests."], "caution": "Some of these results are doubtful; see the notes after them.", "structure": {"cell": {"a": 13.576, "b": 4.956, "c": 5.133, "beta": 111.31}, "sites": [["In", "4e", 0, 0.2401, 0.25], ["Al", "4c", 0.25, 0.25, 0], ["F", "8f", 0.1158, 0.3527, 0.8809], ["F", "8f", 0.219, 0.0267, 0.6956]], "relaxed_in": "r²SCAN", "starting_structure": "a calculated one from the Alexandria database"}, "values": {"infrared_active_lines": 18, "strongest_line_cm-1": null, "as_calculated_for_the_unstable_structure": {"strongest_line_cm-1": 631, "its_intensity_km_per_mol": 642, "total_intensity_km_per_mol": 2358, "highest_polar_longitudinal_frequency_cm-1": 757, "lines": [{"frequency_cm-1": -37, "symmetry": "Bu (⊥ b)", "relative_intensity": 12, "raman_active": false, "kinetic_energy": "In 47%, F 41%"}, {"frequency_cm-1": 33, "symmetry": "Bg", "relative_intensity": null, "raman_active": true, "kinetic_energy": "In 100%"}, {"frequency_cm-1": 59, "symmetry": "Ag", "relative_intensity": null, "raman_active": true, "kinetic_energy": "F 98%"}, {"frequency_cm-1": 59, "symmetry": "Au (∥ b)", "relative_intensity": 16, "raman_active": false, "kinetic_energy": "In 47%, F 40%"}, {"frequency_cm-1": 67, "symmetry": "Bg", "relative_intensity": null, "raman_active": true, "kinetic_energy": "In 96%"}, {"frequency_cm-1": 88, "symmetry": "Ag", "relative_intensity": null, "raman_active": true, "kinetic_energy": "In 88%"}, {"frequency_cm-1": 99, "symmetry": "Bu (⊥ b)", "relative_intensity": 16, "raman_active": false, "kinetic_energy": "F 48%, In 46%"}, {"frequency_cm-1": 121, "symmetry": "Bg", "relative_intensity": null, "raman_active": true, "kinetic_energy": "F 96%"}, {"frequency_cm-1": 139, "symmetry": "Ag", "relative_intensity": null, "raman_active": true, "kinetic_energy": "F 90%"}, {"frequency_cm-1": 197, "symmetry": "Bu (⊥ b)", "relative_intensity": 6, "raman_active": false, "kinetic_energy": "F 97%"}, {"frequency_cm-1": 201, "symmetry": "Au (∥ b)", "relative_intensity": 5, "raman_active": false, "kinetic_energy": "F 94%"}, {"frequency_cm-1": 209, "symmetry": "Ag", "relative_intensity": null, "raman_active": true, "kinetic_energy": "F 100%"}, {"frequency_cm-1": 218, "symmetry": "Au (∥ b)", "relative_intensity": 1, "raman_active": false, "kinetic_energy": "F 95%"}, {"frequency_cm-1": 220, "symmetry": "Bg", "relative_intensity": null, "raman_active": true, "kinetic_energy": "F 100%"}, {"frequency_cm-1": 239, "symmetry": "Bu (⊥ b)", "relative_intensity": 1, "raman_active": false, "kinetic_energy": "F 94%"}, {"frequency_cm-1": 286, "symmetry": "Au (∥ b)", "relative_intensity": 0, "raman_active": false, "kinetic_energy": "F 80%, Al 20%"}, {"frequency_cm-1": 296, "symmetry": "Au (∥ b)", "relative_intensity": 13, "raman_active": false, "kinetic_energy": "F 78%, Al 22%"}, {"frequency_cm-1": 318, "symmetry": "Bu (⊥ b)", "relative_intensity": 49, "raman_active": false, "kinetic_energy": "Al 51%, F 49%"}, {"frequency_cm-1": 326, "symmetry": "Au (∥ b)", "relative_intensity": 46, "raman_active": false, "kinetic_energy": "F 51%, Al 49%"}, {"frequency_cm-1": 336, "symmetry": "Bg", "relative_intensity": null, "raman_active": true, "kinetic_energy": "F 100%"}, {"frequency_cm-1": 343, "symmetry": "Ag", "relative_intensity": null, "raman_active": true, "kinetic_energy": "F 100%"}, {"frequency_cm-1": 350, "symmetry": "Bg", "relative_intensity": null, "raman_active": true, "kinetic_energy": "F 100%"}, {"frequency_cm-1": 396, "symmetry": "Bg", "relative_intensity": null, "raman_active": true, "kinetic_energy": "F 100%", "motion": "stretches Al–F"}, {"frequency_cm-1": 396, "symmetry": "Bu (⊥ b)", "relative_intensity": 5, "raman_active": false, "kinetic_energy": "F 77%, Al 22%"}, {"frequency_cm-1": 438, "symmetry": "Ag", "relative_intensity": null, "raman_active": true, "kinetic_energy": "F 100%", "motion": "stretches Al–F"}, {"frequency_cm-1": 506, "symmetry": "Ag", "relative_intensity": null, "raman_active": true, "kinetic_energy": "F 100%", "motion": "stretches Al–F"}, {"frequency_cm-1": 526, "symmetry": "Au (∥ b)", "relative_intensity": 0, "raman_active": false, "kinetic_energy": "Al 95%", "motion": "stretches Al–F"}, {"frequency_cm-1": 529, "symmetry": "Bu (⊥ b)", "relative_intensity": 17, "raman_active": false, "kinetic_energy": "Al 90%", "motion": "stretches Al–F"}, {"frequency_cm-1": 572, "symmetry": "Bu (⊥ b)", "relative_intensity": 37, "raman_active": false, "kinetic_energy": "F 80%, Al 20%", "motion": "stretches Al–F"}, {"frequency_cm-1": 585, "symmetry": "Au (∥ b)", "relative_intensity": 33, "raman_active": false, "kinetic_energy": "F 81%, Al 19%", "motion": "stretches Al–F"}, {"frequency_cm-1": 631, "symmetry": "Bu (⊥ b)", "relative_intensity": 100, "raman_active": false, "kinetic_energy": "Al 63%, F 36%", "motion": "stretches Al–F"}, {"frequency_cm-1": 633, "symmetry": "Au (∥ b)", "relative_intensity": 11, "raman_active": false, "kinetic_energy": "Al 59%, F 41%", "motion": "stretches Al–F"}, {"frequency_cm-1": 633, "symmetry": "Bg", "relative_intensity": null, "raman_active": true, "kinetic_energy": "F 100%", "motion": "stretches Al–F"}]}}, "ground_state": {"method": "r²SCAN", "program": "dft", "energy_above_hull_meV_per_atom": 22, "magnetic_order": "none"}, "notes_on_the_results": {"notes": ["No line or strength counts as a value, since the structure is unstable.", "The Born charges, as means over directions and each element's atoms, are 1.99 for In, 3.21 for Al and −1.30 for F. A line's dipole needn't follow from the mean Born charges, since their principal values run from 1.67 to 2.45 for In and from −1.91 to −0.79 for F.", "An imaginary frequency means that in r²SCAN the crystal would distort along that vibration. Moving the atoms along the vibration at 37i cm⁻¹ would lower the space group to Cc."]}, "run_times": {"this_property": ["r²SCAN DFPT Γ-point phonons, permittivity and Born charges with their ground state (12 atoms, 60 k-points, further k-points of its own for the field's response): 32 s on 16 vCPUs (AMD EPYC)."]}}